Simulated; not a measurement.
{"property": "hyperfine couplings of a paramagnetic defect, as ESR and ENDOR would see them", "host": "bixbyite Y₂O₃", "formula": "Y2O3", "defect": "Fe on a site of Y", "symbol": "Fe_Y", "charge": 0, "spin_S": "5/2", "lies_on": "site 1 of Y's 2 kinds (6 O at a mean 2.28 Å in the crystal)", "method": "Every coupling is calculated by DFT, and not measured, in the plane-wave PAW program VASP 6.6.1 (a patched build), with the tensors as in Szász, Hornos, Marsman and Gali (Phys. Rev. B 88, 075202). Each is under its method's name: the screened hybrid HSE06; DD-PBE0, an unscreened hybrid with a share of 1/ε∞ = 0.267 of exact exchange (with ε∞ from r²SCAN in our DFT code); the meta-GGA r²SCAN; or the GGA PBEsol. With less exact exchange a trapped carrier tends to spread further. The cell has 160 sites, on r²SCAN's lattice from our DFT code, with the Γ point alone, a cutoff of 400 eV and the PAW files Fe_pv, O and Y_sv. The starting structure and the spin came from an earlier search over sites, shapes and spins, in r²SCAN and HSE06 in our DFT code. HSE06 relaxed it at that spin, aiming at forces under 0.05 eV/Å. Each method was then made self-consistent at that one structure and spin, from HSE06's orbitals. The contact term includes VASP's perturbative term for the core's polarisation at Fe and O, which VASP finds with a GGA's potential in every method. It leaves out the frozen core's polarisation at Y. No zero-field splitting is given, since this method can't give one for spins on heavier atoms or on separate anions. The calculation is scalar-relativistic, with no spin–orbit coupling, and so has no g shift and no orbital term. It has no vibrations either. Nuclear spins, moments and abundances are from EasySpin's table, after Stone (IAEA INDC(NDS)-0658 and 0650).", "lab_check": "For transition-metal guests' own nuclei, the method missed its check against 28 measured couplings: HSE06's median error in a coupling's size was 39%, with 8 within 30%. DD-PBE0's was 39%, r²SCAN's 51% and PBEsol's 48%. Even the 16 d³ and d⁵ ions of V to Fe, which have little orbital moment, were all too small in size in HSE06, by 30 to 57%. The 5 d⁷ and d⁸ ions of Co, Ni and Cu, whose orbital term is left out, were all too large, by 15 to 216%. For nuclei other than transition-metal guests' own, the method passed its check against 73 measured couplings of 45 centres: HSE06's median error in a coupling's size was 7%, with 65 within 30%. DD-PBE0's was 7%, r²SCAN's 10% and PBEsol's 19%. HSE06's median error in 16 measured quadrupole couplings' sizes was 8%, and 58 of 71 centres had the point group of their source's model. Signs weren't checked, and many of the measured values were read from abstracts or from others' tables. Another 8 measured centres have no finished calculation.", "known_error": "In tests in HSE06 on a few centres, the largest coupling of the atom with the most spin changed by up to 7% in a cell twice as large (5 centres, in SiC, AlN, Si₃N₄ and HfO₂), by up to 3% with a higher cutoff and finer grids (9 centres), and by under 1% when relaxed further (10). In the first two of those tests, weaker couplings changed by up to 11% and 6%. All of those were at the Γ point. For five more centres in smaller cells of InGaZnO₄, In₂O₃ and ZnO, three of them at a mean-value point, the higher cutoff and finer grids changed none by over 4%. In narrower gaps the spin reaches further, and the errors are larger: for Se⁺ in Si, in PBEsol, 512 sites on a mesh changed the nearest Si's coupling by about 20%, and a weaker one by over a factor of two. Each PAW file was tested on a few small radicals or free ions, against all-electron X2C in PySCF in the same functional, with the coupling's operator by our own code. Each isotope below has VASP's error in a for the worst test with s-like spin, and for the worst with pure p or d spin, whose a comes from polarisation alone, where there was such a test. Those errors are percentages of the all-electron HSE06 value, and a positive one lies on the side away from zero. With p or d spin, much of r²SCAN's and PBEsol's difference from HSE06 in a is this error in the core's treatment, so b and the atoms' spins compare the functionals more fairly. The field gradients weren't tested in that way. Quadrupole couplings of B, Zn, Ga, Ge and In may be somewhat off. Searching 47 defects again, with three times the random moves, found a state that was over 0.1 eV lower at 5 of their 154 stable charges (3%), all in oxides.", "definitions": "Couplings are for H = S·A·I, with the state's whole spin S, and include the sign of the isotope's magnetic moment. The isotropic part a is the contact term. The axial part b is half of the dipolar principal value of largest size, so an axial tensor has a + 2b along its axis and a − b across it. At g = 2, 28.0 MHz splits a line by 1 mT. Vzz is the electric field gradient's principal value of largest size, and η is |Vxx − Vyy|/|Vzz|. In the methods other than HSE06, b and Vzz are from the principal values whose axes lie nearest to HSE06's. An atom's spin is the net spin, in electrons, of all the space that is nearer to it than to any other atom, so a vacancy's is shared among its neighbours. The parts by angular momentum are those within its PAW sphere, which misses much of a diffuse orbital and can take in some of a neighbour's. Places are in Å from the defect's middle. They and the axes are in the Cartesian frame of the primitive cell below. A small v is a vacancy.", "notes": ["Spin lies in the d shell of Fe. Except in high-spin d⁵ and octahedral d³, the missing orbital term can change its couplings by up to a factor of three, or even their sign."], "structure_in_HSE06": {"in_words": "One Fe lies on a 6-fold site of Y, with 6 O at 2.12 to 2.13 Å.", "atoms_as_element_x_y_z_spin": ["Fe 0.00 0.00 0.00 4.33", "O -1.39 -1.32 0.92 0.11", "O -0.92 1.39 1.32 0.11", "O -1.32 0.92 -1.39 0.11", "O 0.92 -1.39 -1.32 0.11", "O 1.32 -0.92 1.39 0.11", "O 1.40 1.32 -0.92 0.11"]}, "spin_on_all_atoms_by_element": {"HSE06": {"Fe": 4.33, "O": 0.65, "Y": 0.02}, "DD-PBE0": {"Fe": 4.34, "O": 0.64, "Y": 0.02}, "r²SCAN": {"Fe": 4.21, "O": 0.75, "Y": 0.04}, "PBEsol": {"Fe": 4.08, "O": 0.86, "Y": 0.06}}, "isotopes": {"⁵⁷Fe": {"I": "1/2", "γ/2π_MHz/T": 1.379, "natural_abundance_percent": 2.119, "tests_on_radicals": {"with pure d spin": {"all_electron_a_in_HSE06_MHz": -40.0, "VASP's_error_percent": {"HSE06": -3, "r²SCAN": 23, "PBEsol": 2}}}}, "¹⁷O": {"I": "5/2", "γ/2π_MHz/T": -5.774, "Q_barn": -0.0256, "natural_abundance_percent": 0.038, "tests_on_radicals": {"with s-like spin": {"all_electron_a_in_HSE06_MHz": -275, "VASP's_error_percent": {"HSE06": 3, "r²SCAN": 15, "PBEsol": 6}}, "with pure p spin": {"all_electron_a_in_HSE06_MHz": -58.8, "VASP's_error_percent": {"HSE06": 5, "r²SCAN": 69, "PBEsol": 19}}, "VASP's_error_in_b_in_HSE06_percent": 2}}, "⁸⁹Y": {"I": "1/2", "γ/2π_MHz/T": -2.095, "natural_abundance_percent": 100.0, "tests_on_radicals": {"with pure d spin": "none", "with s-like spin": {"all_electron_a_in_HSE06_MHz": -782, "VASP's_error_percent": {"HSE06": 3, "r²SCAN": 4, "PBEsol": 3}}, "VASP's_error_in_b_in_HSE06_percent": 8}}}, "about_the_shells": "No symmetry was imposed on the runs. The approximate point group has those of the crystal's operations that keep the nearby atoms within 0.07 Å (0.2 Å in a flexible network, if its bonds match), and the main spins and their couplings within 15%, in HSE06 or on a mesh if one was run. Spins and tensors are averaged over it, since the supercell and its k-point often have less symmetry than the defect. Where they split like nuclei by more than that, the group found is too low. A shell is the nuclei of one element that lie about as far from the defect's middle and whose principal values match within about 5% of the largest, by symmetry or by chance. Its values are their mean, and its place, neighbours and axis are those of one of them. Only the defect's own atoms, those with the most spin and the most strongly coupled are given, and none that lies nearly as close to the defect's image in the next cell. The values are for one frozen structure, whose spin can be gathered on fewer atoms than ESR finds. A real centre that hops or tunnels between like distortions shows their average, and one on another of the host's sites may differ.", "approximate_point_group": "S6", "shells": [{"nucleus": "⁵⁷Fe", "count": 1, "role": "the defect's own and the one with the most spin in HSE06", "place_Å": "0.00 0.00 0.00", "neighbours": "6 O at 2.12 to 2.13 Å", "spin_on_each_atom": {"HSE06": 4.328, "DD-PBE0": 4.343, "r²SCAN": 4.213, "PBEsol": 4.077}, "spin_in_its_sphere_in_HSE06": {"s": 0.014, "p": 0.013, "d": 4.249}, "isotropic_a_MHz": {"HSE06": -21.1, "DD-PBE0": -21.4, "r²SCAN": -16.6, "PBEsol": -16.3}, "core's_part_of_a_in_HSE06_MHz": -30.3, "axial_b_MHz": {"HSE06": -0.05, "DD-PBE0": -0.05, "r²SCAN": -0.09, "PBEsol": -0.09}, "principal_values_in_HSE06_MHz": [-21.2, -21.0, -21.0]}, {"nucleus": "¹⁷O", "count": 6, "place_Å": "0.92 -1.39 -1.32", "from_the_nearest_atom_with_the_most_spin_Å": 2.13, "neighbours": "1 Fe at 2.13 Å and 3 Y at 2.27 to 2.32 Å", "spin_on_each_atom": {"HSE06": 0.105, "DD-PBE0": 0.103, "r²SCAN": 0.12, "PBEsol": 0.135}, "spin_in_its_sphere_in_HSE06": {"s": 0.006, "p": 0.086}, "isotropic_a_MHz": {"HSE06": -9.33, "DD-PBE0": -9.34, "r²SCAN": -11.1, "PBEsol": -9.0}, "core's_part_of_a_in_HSE06_MHz": 2.82, "axial_b_MHz": {"HSE06": -2.39, "DD-PBE0": -2.39, "r²SCAN": -2.4, "PBEsol": -2.12}, "principal_values_in_HSE06_MHz": [-14.1, -7.05, -6.83], "axis_of_b_in_HSE06": "-0.44 0.64 0.63", "quadrupole_coupling_eQVzz/h_MHz": {"HSE06": -2.34, "DD-PBE0": -2.36, "r²SCAN": -2.34, "PBEsol": -2.14}, "η_in_HSE06": 0.2}, {"nucleus": "⁸⁹Y", "count": 6, "place_Å": "2.25 0.02 -2.61", "from_the_nearest_atom_with_the_most_spin_Å": 3.44, "neighbours": "6 O at 2.25 to 2.32 Å", "spin_on_each_atom": {"HSE06": 0.001, "DD-PBE0": 0.001, "r²SCAN": 0.002, "PBEsol": 0.004}, "spin_in_its_sphere_in_HSE06": {"p": 0.002, "d": -0.001}, "isotropic_a_MHz": {"HSE06": -0.59, "DD-PBE0": -0.57, "r²SCAN": -0.77, "PBEsol": -1.1}, "axial_b_MHz": {"HSE06": -0.12, "DD-PBE0": -0.12, "r²SCAN": -0.13, "PBEsol": -0.16}, "principal_values_in_HSE06_MHz": [-0.83, -0.51, -0.43], "axis_of_b_in_HSE06": "-0.58 0.00 0.82"}, {"nucleus": "⁸⁹Y", "count": 6, "place_Å": "-2.98 -0.02 -2.63", "from_the_nearest_atom_with_the_most_spin_Å": 3.97, "neighbours": "6 O at 2.24 to 2.34 Å", "spin_on_each_atom": {"HSE06": 0.003, "DD-PBE0": 0.003, "r²SCAN": 0.004, "PBEsol": 0.005}, "spin_in_its_sphere_in_HSE06": {"p": 0.002, "d": 0.002, "f": 0.001}, "isotropic_a_MHz": {"HSE06": -0.49, "DD-PBE0": -0.47, "r²SCAN": -0.62, "PBEsol": -0.74}, "axial_b_MHz": {"HSE06": -0.11, "DD-PBE0": -0.11, "r²SCAN": -0.12, "PBEsol": -0.14}, "principal_values_in_HSE06_MHz": [-0.71, -0.41, -0.35], "axis_of_b_in_HSE06": "0.75 0.44 0.49"}], "agreement_between_methods": {"about": "Each is against HSE06. The overlap is 1 − Σ|s − s′|/Σ(|s| + |s′|) over all atoms, and is 1 where their spins are the same. The counts and the mean are over the shells above that have a principal value of 5 MHz or more in HSE06, and the mean is of the changes' sizes, in the principal value whose axis lies nearest to that of HSE06's largest. DD-PBE0 has nearly HSE06's share of exact exchange in this host, so their agreement is little test.", "DD-PBE0": {"overlap_of_the_atoms'_spins": 1.0, "shells_with_the_same_sign_of_a": "2 of 2", "same_strongest_shell": true, "mean_change_in_the_largest_principal_value_percent": 1}, "r²SCAN": {"overlap_of_the_atoms'_spins": 0.98, "shells_with_the_same_sign_of_a": "2 of 2", "same_strongest_shell": true, "mean_change_in_the_largest_principal_value_percent": 17}, "PBEsol": {"overlap_of_the_atoms'_spins": 0.95, "shells_with_the_same_sign_of_a": "2 of 2", "same_strongest_shell": true, "mean_change_in_the_largest_principal_value_percent": 14}}, "host_crystal": {"space_group": "Ia-3", "primitive_cell_Å": ["5.3045 5.3045 5.3045", "5.3045 -5.3045 -5.3045", "-5.3045 5.3045 -5.3045"], "supercell_matrix": [[-1, 1, 0], [0, -1, 1], [1, 2, 1]], "nearest_image_Å": 15}, "run_times": ["a rough start in PBEsol or PBEsol+U, an HSE06 relaxation, and the couplings in HSE06 and then in the three other methods, in VASP (160 atoms): 5,394 s on 32 vCPUs (AMD EPYC)."]}